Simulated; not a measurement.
{"formula": "Ni(SO4)2", "space_group": "C2/m", "property": "relaxed structure and formation energy", "method": {"name": "r²SCAN+U+rVV10 (U = 2.4 eV on Ni)", "program": "dft", "known_error": "On oxides and halides with a U in our tests, it missed measured formation enthalpies by 0.03 eV per atom and volumes by 2% on average. Its competing phases and elements may have used any of our builds. Put on one zero, their energies agreed within 0.13 meV per atom in nine of ten, but about one magnetic run in fifty ended in another state."}, "notes": ["The hull is built from a list of measured and predicted phases of these elements, in the same method. Most of those were relaxed by a learned potential and then loosely by DFT, which in a few left the potential's cell as it was.", "The energies of the metals with a U, and of O₂, F₂ and Cl₂, each have a shift that is fitted to measured formation enthalpies.", "A label such as O1 counts that element's sites, in the structure's order.", "The formation energy is relative to Ni's fitted energy, orthorhombic S₈ and O₂'s fitted energy.", "In our tests on oxides, the gap in r²SCAN with a U missed measured ones by 0.5 eV on average, and was about as often too wide as too narrow.", "r²SCAN+U+rVV10 can choose the wrong magnetic order, or give one to a crystal that really has none."], "caution": "Some of these results are doubtful; see the notes after them.", "structure": {"cell": {"a": 9.042, "b": 6.762, "c": 4.443, "beta": 98.87}, "sites": [["Ni", "2a", 0, 0, 0], ["S", "4i", 0.195, 0, 0.6549], ["O", "4i", 0.1707, 0, 0.3143], ["O", "4i", 0.353, 0, 0.7486], ["O", "8j", 0.1108, 0.1691, 0.7772]], "relaxed_in": "r²SCAN+U+rVV10 (U = 2.4 eV on Ni)", "before_relaxation": {"source": "a calculated one from the Alexandria database", "space_group": "C2/m", "cell": {"a": 8.286, "b": 8.481, "c": 4.764, "beta": 93.93}, "sites": [["Ni", "2a", 0, 0, 0], ["S", "4i", 0.2202, 0, 0.6488], ["O", "4i", 0.1849, 0, 0.343], ["O", "4i", 0.3934, 0, 0.7174], ["O", "8j", 0.1341, 0.1365, 0.7883]]}}, "values": {"formation_energy_eV_per_atom": -1.102, "energy_above_hull_meV_per_atom": 189, "band_gap_eV": 0.61, "gap_is_direct": false, "least_direct_gap_eV": 0.71, "density_g_per_cm3": 3.1, "volume_Å3_per_atom": 12.2, "magnetic_order": "ferrimagnetic", "kind_of_order_is_decided_in_this_method": false, "net_moment_μB_per_formula_unit": 0.0, "dimensions_of_bonding": 1, "is_polar": false, "nearest_neighbours_Å": {"S–O": 1.42, "Ni–O": 1.9}, "neighbours": {"Ni": "6 O (4 at 1.90 and 2 at 1.92 Å) [NiO₆ octahedron, angles 74 to 106°]", "S": "4 O (1 at 1.42, 1 at 1.50 and 2 at 1.52 Å)", "O1": "1 S at 1.50 Å and 1 Ni at 1.92 Å (S–O–Ni 136°)", "O2": "1 S at 1.42 Å", "O3": "1 S at 1.52 Å and 1 Ni at 1.90 Å (S–O–Ni 94°)"}, "lowest_mixture_of_other_formulas": [{"formula": "NiS2O7", "space_group": "P2_1", "share_of_atoms": 0.909, "formation_energy_eV_per_atom": -1.421, "structure_is_from": "our own calculations"}, {"formula": "O2", "share_of_atoms": 0.091}], "energy_above_that_mixture_meV_per_atom": 189}, "notes_on_the_results": {"notes": ["DFT reaches this structure both by itself and after a learned potential has taken the relaxation's first steps. No distortion of lower symmetry was looked for, except any that an order of spins or orbitals brings, so the crystal may be unstable against one.", "The crystal's relaxation moved far from the starting structure.", "Through its 6 O, Ni shares edges with 2 S, and corners with 2 S. Through its 4 O, S shares an edge with 1 Ni, and a corner with 1 Ni.", "The strongest bonds, judged by their lengths, form chains, and the shortest contact between those is O–O at 3.05 Å.", "No other structure of this formula was found to lie lower.", "The magnetic order is undecided, since the lowest states are too close to rank with confidence.", "Occupations of the d shells' natural orbitals, out of 1 for each spin, with U = 2.4 eV on Ni: Ni, majority 1.00 × 2, 0.99, 0.73, 0.65 and minority 1.00 × 3, 0.44, 0.31.", "The band gap is indirect, from the zone-boundary point k = (0, 0, 0.5) to the zone-boundary point k = (1, 0, −0.5). Both edges of the gap belong to the spin of the positive moments. The least direct gap within one spin lies at a point near k = (0, 0.56, 0.5). Here k is in the reciprocal axes of the conventional cell."]}, "run_times": {"relaxation_and_ground_state": ["The learned potential PET-OMat, first guess at the structure, which DFT may not use (11 atoms): 9 s on 4 vCPUs (Intel Xeon).", "r²SCAN+U+rVV10 single point, 14 runs (11 atoms): from 9 s (147 k-points, light settings) to 16 s (64 k-points, spin-polarised) on 4 vCPUs (AMD EPYC), summing to 2.6 min.", "r²SCAN+U+rVV10 single point, 26 runs (spin-polarised): from 8 s (11 atoms, 128 k-points, light settings) to 26 s (11 atoms, 360 k-points) on 16 vCPUs (AMD EPYC), summing to 5.8 min.", "r²SCAN+U+rVV10 search for the lowest filling of the orbitals, 4 runs (11 atoms, spin-polarised, light settings): from 15 s (18 k-points) to 39 s (16 k-points) on 4 vCPUs (AMD EPYC), summing to 1.7 min.", "r²SCAN+U+rVV10 relaxation, 21 runs: from 5 s (11 atoms, 147 k-points, 2 steps) to 58 s (11 atoms, 216 k-points, spin-polarised, 15 steps) on 16 vCPUs (AMD EPYC), summing to 7.5 min.", "r²SCAN+U+rVV10 single point with band energies, 2 runs (11 atoms, 288 k-points, spin-polarised): 14 s (bands at 29 k-points) and 21 s (bands at 257 k-points) on 16 vCPUs (AMD EPYC).", "Together these used 4.0 vCPU-hours."]}}